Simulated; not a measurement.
{"formula": "Ge2SiS6", "space_group": "Ibam", "property": "Seebeck coefficient against doping and temperature", "of": {"carriers": "holes"}, "method": {"name": "Boltzmann equation at a constant relaxation time, on r²SCAN's bands with spin–orbit coupling", "program": "The DFT code and BoltzTraP2 26.3.1", "known_error": "In our only tests with gaps over 1 eV in r²SCAN, on three oxides and TiCoSb, whose gaps reach 2.2 eV, it fell short of all 14 measured coefficients, typically by a third. Our checks add no k-points between the lines that a note describes, so a value can occasionally be off by several times what they show, above all where many bands cross near an edge, as in a supercell."}, "notes": ["Each mass is that of one parabolic band with as many holes and the same conductivity or Seebeck coefficient.", "The values without an axis are for grains of all orientations side by side.", "While one sign of carrier conducts, the coefficient depends on how the relaxation time changes with energy, and not on its length. The second set of values has scattering in proportion to the density of states, which in doped crystals missed measurements by more, nearly always falling short, and sometimes had the wrong sign.", "The highest power factor is sought among the dopings of 10¹⁷ to 10²¹ per cm³ that give the coefficient the carriers' own sign, and leave the Fermi level within 0.5 eV of the gap.", "Doping only moves the Fermi level in the static crystal's bands, which is crude at 10²¹ per cm³. Phonon drag and polarons are left out, and whether the crystal can be so doped or so heated isn't calculated.", "The remaining notes are on the crystal's structure and ground state.", "The gap in r²SCAN is typically 20 to 30% too narrow, by our tests."], "values": {"net_doping_per_cm3": [1e+18, 1e+19, 1e+20, 1e+21], "seebeck_coefficient_microvolt_per_K": {"300 K": [579, 382, 193, 57], "600 K": [669, 470, 276, 104], "900 K": [718, 519, 323, 138]}, "seebeck_coefficient_with_scattering_by_density_of_states_microvolt_per_K": {"300 K": [531, 334, 148, 27], "600 K": [613, 415, 221, 55], "900 K": [661, 463, 266, 84]}, "seebeck_coefficient_by_axis_microvolt_per_K": {"a": {"300 K": [575, 378, 190, 52], "600 K": [660, 462, 267, 87], "900 K": [701, 503, 305, 114]}, "b": {"300 K": [567, 369, 177, 49], "600 K": [661, 463, 270, 142], "900 K": [746, 548, 355, 196]}, "c": {"300 K": [584, 387, 198, 60], "600 K": [674, 475, 280, 103], "900 K": [718, 520, 323, 134]}}, "conductivity_over_relaxation_time_1e18_per_ohm_m_s": {"300 K": [0.017, 0.17, 1.7, 15], "600 K": [0.016, 0.16, 1.5, 13], "900 K": [0.014, 0.14, 1.3, 12]}, "conductivity_over_relaxation_time_by_axis_1e18_per_ohm_m_s": {"a": {"300 K": [0.014, 0.14, 1.3, 11], "600 K": [0.012, 0.12, 1.2, 9.4], "900 K": [0.0098, 0.098, 0.96, 7.7]}, "b": {"300 K": [0.007, 0.07, 0.68, 3.9], "600 K": [0.0057, 0.057, 0.55, 4.4], "900 K": [0.0052, 0.052, 0.51, 4.8]}, "c": {"300 K": [0.03, 0.3, 3.1, 29], "600 K": [0.029, 0.29, 2.9, 26], "900 K": [0.026, 0.26, 2.5, 22]}}, "undoped_seebeck_coefficient_microvolt_per_K": {"900 K": -432}, "undoped_seebeck_coefficient_with_scattering_by_density_of_states_microvolt_per_K": {"900 K": -530}, "undoped_seebeck_coefficient_by_axis_microvolt_per_K": {"a": {"900 K": -561}, "b": {"900 K": 151}, "c": {"900 K": -444}}, "undoped_conductivity_over_relaxation_time_1e18_per_ohm_m_s": {"900 K": 4.2e-05}, "undoped_conductivity_over_relaxation_time_by_axis_1e18_per_ohm_m_s": {"a": {"900 K": 3.6e-05}, "b": {"900 K": 9.8e-06}, "c": {"900 K": 8.1e-05}}, "undoped_carriers_of_each_sign_per_cm3": {"900 K": 1000000000000000.0}, "fermi_level_below_the_valence_band_top_eV": {"300 K": [-0.11, -0.05, 0.02, 0.17], "600 K": [-0.28, -0.16, -0.03, 0.15], "900 K": [-0.47, -0.29, -0.1, 0.12]}, "conductivity_mass_in_electron_masses": {"300 K": [1.7, 1.7, 1.7, 1.9], "600 K": [1.8, 1.8, 1.8, 2.1], "900 K": [2.1, 2.1, 2.1, 2.4]}, "seebeck_mass_in_electron_masses": {"300 K": [1.9, 1.9, 2.0, 1.9], "600 K": [1.9, 1.9, 1.9, 1.9], "900 K": [1.9, 1.9, 1.9, 1.8]}, "highest_power_factor_over_relaxation_time_1e10_W_per_m_K2_s": {"300 K": 6.9, "600 K": 16, "900 K": 23}, "doping_at_that_power_factor_per_cm3": {"300 K": 2e+20, "600 K": 5e+20, "900 K": 6e+20}, "seebeck_coefficient_at_that_power_factor_microvolt_per_K": {"300 K": 136, "600 K": 156, "900 K": 173}, "gap_of_these_bands_eV": 1.99}, "structure": {"cell": {"a": 5.983, "b": 12.701, "c": 11.409}, "sites": [["Ge", "8j", 0.0899, 0.1688, 0], ["Si", "4a", 0, 0, 0.25], ["S", "8j", 0.2175, 0.3344, 0], ["S", "16k", 0.2416, 0.0902, 0.1565]], "relaxed_in": "r²SCAN", "starting_structure": "a calculated one from the Alexandria database"}, "ground_state": {"method": "r²SCAN", "program": "dft", "energy_above_hull_meV_per_atom": 52, "magnetic_order": "none"}, "notes_on_the_results": {"notes": ["The bands have a gap of 1.99 eV, against a gap of 1.99 eV without spin–orbit coupling.", "Within 0.3 eV of their top, the valence bands have maxima at the zone-boundary point k = (0, 1, 0) (one valley) and at Γ (one valley, 0.21 eV lower). Here k is in the reciprocal axes of the conventional cell. Valleys with a barrier of under 15 meV between them count as one. Where two bands cross, the interpolation can make the crossing look like a valley.", "The sums count the calculated bands' states within 1.2 eV of the band edges, with BoltzTraP2's limit on the Fermi function's argument (fd._FD_XMAX) set to 60. For the second set, our script finds the mean squared velocity at each energy in bins of 0.005 meV, on up to eight randomly shifted k-meshes.", "BoltzTraP2 interpolated the bands from 5,061 k-points that symmetry leaves distinct, and misses further points near the edges by about 1 meV. The crystal's lattice planes lie up to 8.5 Å apart, so each k-point near a band edge was put on a line of 16 across the zone, at right angles to those planes. As a check, the sums were repeated with lines of half as many, with other random shifts. That changes the given tables of Seebeck coefficients and conductivities by 1% or less, with a coefficient's size taken as at least 86 μV/K and at most 500.", "The undoped values hang on the gap, and the coefficient above all on the assumption that electrons and holes have the same relaxation time. At 900 K they hold only for a perfect crystal, since a real one's defects can outnumber so few carriers. At 300 and 600 K so few carriers cross the gap that they aren't given.", "The remaining notes are on the crystal's structure and ground state.", "The crystal's relaxation began in space group C2/c with 18 atoms in the primitive cell, and ended within 0.03 Å of the higher symmetry of space group Ibam."]}, "run_times": {"this_property": ["r²SCAN+SOC single point with band energies, 3 runs (18 atoms, 24 k-points): from 22 s (bands at 32 k-points) to 2.7 min (bands at 260 k-points) on 16 vCPUs (AMD EPYC), summing to 5.2 min.", "r²SCAN+SOC single point with band energies, 19 runs (18 atoms, 24 k-points): from 1.8 min (bands at 242 k-points) to 9.3 min (bands at 241 k-points) on 16 vCPUs (Intel Xeon), summing to 82 min.", "BoltzTraP2, band interpolation and Boltzmann transport (18 atoms, 15 bands, 5,061 irreducible k-points): 3.4 min on 16 vCPUs (AMD EPYC).", "BoltzTraP2, band interpolation and Boltzmann transport (18 atoms, 15 bands, 2,357 irreducible k-points): 47 s on 4 vCPUs (AMD EPYC).", "BoltzTraP2, band interpolation and search for valleys (18 atoms, 15 bands, 471 irreducible k-points): 3 s on 4 vCPUs (AMD EPYC).", "Together these used 24 vCPU-hours."]}}